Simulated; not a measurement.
{"formula": "IrS4", "space_group": "P2_1/c", "property": "Bader charges", "method": {"name": "r²SCAN+rVV10, with Bader's analysis of the density", "program": "our DFT code", "known_error": "In our tests on over 100 crystals, our DFT code's and VASP's mean charges of an element differed by 0.01 e in the median, and by about 0.3 e at most, in perchlorates, where our DFT code's match a calculation with all the electrons."}, "notes": ["A Bader charge is not an oxidation state: in a salt it's usually smaller, and in an alloy it also counts how the atoms share the space.", "Our own script averages the atoms' charges, and gives any maximum of the density on a bond between two like atoms of a non-metal or metalloid to those atoms.", "Electrons between the atoms, as in an electride, count as an atom's unless the density has a maximum there.", "The values leave out spin–orbit coupling."], "caution": "The crystal's structure or ground state is in some doubt; see the notes after the results.", "structure": {"cell": {"a": 7.002, "b": 4.664, "c": 6.499, "beta": 118.69}, "sites": [["Ir", "2a", 0, 0, 0], ["S", "4e", 0.1947, 0.171, 0.8129], ["S", "4e", 0.2854, 0.6764, 0.1893]], "relaxed_in": "r²SCAN+rVV10", "starting_structure": "a calculated one from the Alexandria database"}, "values": {"mean_charges_e": {"Ir": 0.6, "S": -0.15}, "mean_basin_volumes_Å3": {"Ir": 15.3, "S": 19.5}}, "ground_state": {"method": "r²SCAN+rVV10", "program": "our DFT code", "energy_above_hull_meV_per_atom": 57, "magnetic_order": "none"}, "repeats": [{"of": "Bader's analysis", "report": ["The program critic2 divided VASP's r²SCAN+rVV10 density of our DFT code's structure among the atoms by Bader's method.", "Bader charges, in e, as each element's mean: Ir +0.58 and S −0.14."]}], "notes_on_the_results": {"notes": ["The remaining notes are on the crystal's structure and ground state.", "The crystal's relaxation moved far from the starting structure."]}, "run_times": {"this_property": ["Our DFT code, r²SCAN+rVV10 single point with Bader charges (10 atoms, 504 k-points): 11 s on 16 vCPUs (AMD EPYC)."]}}